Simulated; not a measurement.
{"formula": "La7Pt5", "space_group": "C2/m", "property": "plasma frequency and Fermi velocity", "method": {"name": "r²SCAN", "program": "The DFT code and BoltzTraP2 26.3.1", "known_error": "In our tests on 28 metals, its plasma frequencies missed the measured ones by 13% in the median and were mostly too high, most of all in the magnets Fe and FeSn, at 1.7 and 2.6 times the measured."}, "notes": ["BoltzTraP2 interpolated the bands from 3692 irreducible k-points. The sums over the Fermi surface are at 300 K, without spin–orbit coupling. The plasma frequency is Drude's, unscreened. All electrons are taken to have one mean free path λ, which isn't calculated. Correlations that make electrons heavier are left out."], "structure": {"cell": {"a": 13.989, "b": 4.129, "c": 12.743, "beta": 104.24}, "sites": [["La", "2a", 0, 0, 0], ["La", "4i", 0.1554, 0, 0.5519], ["La", "4i", 0.24, 0, 0.8591], ["La", "4i", 0.4568, 0, 0.7155], ["Pt", "2d", 0, 0.5, 0.5], ["Pt", "4i", 0.1974, 0, 0.3188], ["Pt", "4i", 0.384, 0, 0.0758]], "relaxed_in": "r²SCAN", "starting_structure": "a calculated one from the Alexandria database"}, "values": {"plasma_frequency_eV": 2.39, "rms_fermi_velocity_1e5_m_per_s": 2.92, "resistivity_times_mean_free_path_1e-16_ohm_m2": 27.1, "lowest_plasma_frequency_eV": 2.26, "highest_plasma_frequency_eV": 2.57, "resistivity_times_mean_free_path_along_best_axis_1e-16_ohm_m2": 24.1, "resistivity_times_mean_free_path_along_worst_axis_1e-16_ohm_m2": 29.7}, "ground_state": {"method": "r²SCAN", "program": "dft", "energy_above_hull_meV_per_atom": 20, "magnetic_order": "none"}, "notes_on_the_results": {"notes": ["The plasma frequency is 2.57 eV at 20° from the normal to the bc plane, 2.32 at 20° from c and 2.26 along b, with a root mean square of 2.39. On their own k-mesh, these sums have 0.76 states per eV and atom at the Fermi level.", "The resistivity times λ is 24.1 × 10⁻¹⁶ Ω m² at 13° from [101], 28.1 at 19° from [10−1] and 29.7 along b, with a harmonic mean of 27.1."]}, "run_times": {"this_property": ["r²SCAN single point with band energies, 13 runs (12 atoms, 120 k-points): from 20 s (bands at 64 k-points) to 73 s (bands at 923 k-points) on 16 vCPUs (AMD EPYC), summing to 11 min.", "BoltzTraP2, band interpolation and Boltzmann transport, 4 runs (12 atoms, 8 bands): from 4 s (64 irreducible k-points) to 12 s (1,334 irreducible k-points) on 4 vCPUs (AMD EPYC), summing to 25 s.", "BoltzTraP2, band interpolation and Boltzmann transport (12 atoms, 8 bands, 3,692 irreducible k-points): 88 s on 32 vCPUs (AMD EPYC).", "Together these used 3.8 vCPU-hours."]}}